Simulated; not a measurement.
{"formula": "MnWO4", "space_group": "P2/c", "property": "the elastic constants, and the bulk, shear and Young's moduli, in a hybrid", "method": {"name": "small strains in a hybrid, starting from the crystal as relaxed in r²SCANh", "program": "dft", "run_in": "r²SCANh", "as_run": ["The DFT code strained the relaxed crystal in r²SCANh. Its stresses aren't corrected for its coarse k-mesh, since r²SCAN may not hold this insulator's state."], "in_general": "The crystal is strained slightly along each independent direction, in the hybrid that relaxed it and its own magnetic order. Each cell's atoms are relaxed on a coarse k-mesh, and r²SCAN's change of stress on a fine one corrects for that, except in a magnetic or correlated insulator, or where a strain nearly closes r²SCAN's gap. The moduli are Hill's means at 0 K. The DFT code relaxes the crystal and each strained cell's atoms, and gives the stresses. Our own scripts combine them and fit the constants."}, "notes": ["The DFT code strained the relaxed crystal in r²SCANh. Its stresses aren't corrected for its coarse k-mesh, since r²SCAN may not hold this insulator's state."], "values": {"bulk_modulus_in_GPa": 143, "shear_modulus_in_GPa": 55, "Young's_modulus_in_GPa": 147}, "structure": {"cell": {"a": 4.796, "b": 5.75, "c": 4.974, "beta": 91.03}, "sites": [["Mn", "2e", 0, 0.1824, 0.25], ["W", "2f", 0.5, 0.6806, 0.25], ["O", "4g", 0.2482, 0.1261, 0.6043], ["O", "4g", 0.2888, 0.3966, 0.0575]], "relaxed_in": "r²SCANh", "starting_structure": "a measured one from the Crystallography Open Database"}, "notes_on_the_results": {"notes": ["Elastic constants in GPa (atoms relaxed under strains of about 1%, x along a and y in the plane of a and b): C₁₁ = 213, C₁₂ = 98.7, C₁₃ = 113, C₂₂ = 192, C₂₃ = 98.9, C₃₃ = 280, C₄₄ = 65.8, C₅₅ = 73.6, C₆₆ = 34.2, C₁₅ = 6.7, C₂₅ = −9.5, C₃₅ = 17.1, C₄₆ = −16.6.", "A polycrystal, by Hill's mean: bulk modulus 143 GPa, shear modulus 55.2 GPa, Young's modulus 147 GPa, Poisson's ratio 0.33."]}, "run_times": {"this_calculation": ["r²SCANh relaxation in a fixed cell for the elastic constants, 9 runs (24 atoms, 24 k-points, spin-polarised): from 8.1 min (2 steps) to 28 min (10 steps) on 16 vCPUs, summing to 2.9 h."]}}